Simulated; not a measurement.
{"formula": "ScCo2", "space_group": "Fd-3m", "property": "relaxed structure and ground state", "method": {"name": "r²SCAN", "program": "VASP 6.6.1", "in_general": "The crystal is relaxed with density functional theory in VASP, a plane-wave PAW code, using r²SCAN, a meta-GGA functional, with spin. DFT starts from a learned potential's guess (PET-MAD or PET-OMat) where that lies near the starting structure, and from the starting structure too where the guess goes far. A few collinear magnetic orders are tried wherever a moment survives, and the relaxation keeps the starting symmetry unless such an order lowers it. All this is at 0 K, for perfectly ordered crystals, without zero-point energy, spin–orbit coupling, a Hubbard U or long-range dispersion forces. VASP gives the energies, forces and stresses, and our own optimiser moves the atoms and the cell, with the stress corrected for the finite cutoff.", "caveats": ["In our tests r²SCAN made most magnetic metals' net moments too large, a few by over half. A weak moment can be several times too large, and even a large one may not be real.", "r²SCAN puts the magnetic metals Cr, Fe and Co too low in energy beside many of their compounds, so one that has been made can seem unstable, most of all where that element is among its competing phases. In our tests, the formation energies of CoSb, Co₂P, Zr₂Co, HfCo₂, FeGe, FeSi and Cr₃Si lay about 0.1 to 0.2 eV per atom above measured ones, but those of Pt's alloys with Cr or Fe (CrPt₃, FePt, FePt₃ and Fe₃Pt) lay about as far below."]}, "notes": ["r²SCAN puts the magnetic metals Cr, Fe and Co too low in energy beside many of their compounds, so one that has been made can seem unstable, most of all where that element is among its competing phases. In our tests, the formation energies of CoSb, Co₂P, Zr₂Co, HfCo₂, FeGe, FeSi and Cr₃Si lay about 0.1 to 0.2 eV per atom above measured ones, but those of Pt's alloys with Cr or Fe (CrPt₃, FePt, FePt₃ and Fe₃Pt) lay about as far below.", "In our tests r²SCAN made most magnetic metals' net moments too large, a few by over half. A weak moment can be several times too large, and even a large one may not be real."], "structure": {"origin_choice": 2, "cell": {"a": 6.889}, "sites": [["Sc", "8a", 0.125, 0.125, 0.125], ["Co", "16d", 0.5, 0.5, 0.5]], "relaxed_in": "r²SCAN", "starting_structure": "a measured one from the Crystallography Open Database", "before_relaxation": {"space_group": "Fd-3m", "origin_choice": 2, "cell": {"a": 6.89}, "sites": [["Sc", "8a", 0.125, 0.125, 0.125], ["Co", "16d", 0.5, 0.5, 0.5]]}}, "values": {"volume_Å3_per_atom": 13.62, "density_g_per_cm3": 6.62, "formation_energy_eV_per_atom": -0.275, "cohesive_energy_eV_per_atom": 4.75, "band_gap_eV": 0.0, "magnetic_order": "ferromagnetic", "net_spin_moment_μB_per_formula_unit": 2.17, "largest_atomic_spin_moment_μB": 1.56}, "measured": ["Measured at an unlisted temperature: a = 6.890 Å (Voprosy Teorii i Primeneniya Redkozem Metal., Akad. Nauk SSSR 1983, 153, 1964; COD 1524430). The relaxed volume is the same."], "notes_on_the_results": {"notes": ["Relaxed ScCo₂: space group Fd-3m, 6 atoms in the primitive cell, 13.62 Å³ per atom, 6.62 g/cm³", "Neighbours: Sc has 12 Co at 2.86 Å and 4 Sc at 2.98 Å. Co has 6 Co at 2.44 Å and 6 Sc at 2.86 Å [icosahedron].", "Formation energy: −0.275 eV per atom, from hcp Sc (space group P6_3/mmc, ferromagnetic in r²SCAN, unlike the real metal; the moments lower it by about 40 meV per atom) and ferromagnetic fcc Co (space group Fm-3m, lower in r²SCAN than its usual form).", "Cohesive energy: 4.75 eV per atom, from free atoms. The elements' own are Sc 4.02, Co 4.70. These all leave out spin–orbit coupling, which usually lowers a free atom's energy more than a bound one's, and so would probably lower the crystal's cohesive energy by up to about 0.07 eV per atom.", "Magnetism: ferromagnetic, with a net moment of 2.17 μB per formula unit (μ₀M = 0.618 T). The moments within atomic spheres, whose radii are about 0.4 of each atom's shortest bond and so grow with it, are Sc −0.43, Co 1.56 μB. The opposed moments on Sc are too small to count in the order's name, and over 0.5 μB they would make it ferrimagnetic.", "This is the lowest state found from seven collinear starts. On the structure relaxed from parallel spins, rougher runs with fewer k-points give the states these energies in meV per Co, by the share of Co–Co pairs that are opposed: parallel, 0; 1/4 at 2.44 Å and half at 4.22 Å, +93; 1/3 at 2.44 Å and 2/3 at 4.22 Å, +126; 2/3 at 2.44 Å and 2/3 at 4.22 Å (1.0 μB on Co), +181. With each relaxed and with the full k-points, the best other state lies 73 meV per Co higher. The list leaves out further states, from +221 up.", "Band gap (r²SCAN): none, so it is a metal. The density of states at the Fermi level, averaged over about 0.1 eV, is 1.02 per eV per atom. Its spin polarisation is 61%, in favour of the minority spin."]}, "run_times": {"this_calculation": ["VASP, r²SCAN single point, 10 runs: from 1.9 min (6 atoms, 4×4×4 k-mesh, spin-polarised, light settings) to 2.1 h (12 atoms, 216 k-points, spin-polarised, light settings) on 4 vCPUs (AMD EPYC), summing to 4.8 h.", "VASP, r²SCAN single point, 2 runs (12 atoms, spin-polarised): 55 min (256 k-points, light settings) and 1.9 h (338 k-points) on 16 vCPUs (AMD EPYC).", "The learned potential PET-OMat, finite-difference Hessian to precondition DFT's relaxation, 4 runs: from 8 s (6 atoms) to 11 s (12 atoms) on 4 vCPUs (AMD EPYC), summing to 38 s.", "VASP, r²SCAN relaxation (6 atoms, 6×6×6 k-mesh, spin-polarised, 3 steps): 11 min on 4 vCPUs (AMD EPYC).", "VASP, r²SCAN relaxation, 3 runs (spin-polarised): from 4.5 min (6 atoms, 245 k-points, 2 steps) to 2.0 h (12 atoms, 108 k-points, 5 steps) on 16 vCPUs (AMD EPYC), summing to 2.3 h.", "VASP, r²SCAN single point with band energies (6 atoms, 8×8×8 k-mesh, bands at 68 k-points, spin-polarised): 5.3 min on 16 vCPUs (AMD EPYC).", "Together these used 104 vCPU-hours."]}}